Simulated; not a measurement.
{"formula": "Ca3LaCo8P8", "space_group": "P4/mmm", "property": "plasma frequency and Fermi velocity", "method": {"name": "r²SCAN", "program": "The DFT code and BoltzTraP2 26.3.1", "known_error": "In our tests on 28 metals, its plasma frequencies missed the measured ones by 13% in the median and were mostly too high, most of all in the magnets Fe and FeSn, at 1.7 and 2.6 times the measured."}, "notes": ["BoltzTraP2 interpolated the bands from 507 irreducible k-points. The sums over the Fermi surface are at 300 K, without spin–orbit coupling. The plasma frequency is Drude's, unscreened. All electrons are taken to have one mean free path λ, which isn't calculated. Correlations that make electrons heavier are left out.", "These are the figures of the magnetic order that is given, and can change much with that order.", "The remaining notes are on the crystal's structure and ground state.", "r²SCAN puts the magnetic metals Cr, Fe and Co too low in energy beside many of their compounds, so one that has been made can seem unstable, most of all where that element is among its competing phases.", "r²SCAN can give a metal moments that are too large, or that the real one lacks, and can choose the wrong order."], "caution": "The crystal's structure or ground state is in some doubt; see the notes after the results.", "structure": {"cell": {"a": 3.836, "c": 19.719}, "sites": [["Ca", "1a", 0, 0, 0], ["Ca", "2h", 0.5, 0.5, 0.2417], ["La", "1b", 0, 0, 0.5], ["Co", "4i", 0, 0.5, 0.1208], ["Co", "4i", 0, 0.5, 0.362], ["P", "2g", 0, 0, 0.1769], ["P", "2g", 0, 0, 0.3062], ["P", "2h", 0.5, 0.5, 0.0647], ["P", "2h", 0.5, 0.5, 0.4176]], "relaxed_in": "r²SCAN", "starting_structure": "a guess, made by putting other elements into another crystal's structure, and relaxing or resizing it with learned potentials"}, "values": {"plasma_frequency_eV": 3.74, "rms_fermi_velocity_1e5_m_per_s": 3.89, "resistivity_times_mean_free_path_1e-16_ohm_m2": 14.9, "lowest_plasma_frequency_eV": 3.41, "highest_plasma_frequency_eV": 3.9, "resistivity_times_mean_free_path_along_best_axis_1e-16_ohm_m2": 13.6, "resistivity_times_mean_free_path_along_worst_axis_1e-16_ohm_m2": 18.3, "spin_polarisation_of_current_percent": 29}, "ground_state": {"method": "r²SCAN", "program": "dft", "energy_above_hull_meV_per_atom": 1, "magnetic_order": "ferromagnetic", "kind_of_order_is_decided_in_this_method": false}, "notes_on_the_results": {"notes": ["The plasma frequency is 3.90 eV in the ab plane and 3.41 along c, with a root mean square of 3.74.", "The resistivity times λ is 13.6 × 10⁻¹⁶ Ω m² in the ab plane and 18.3 along c, with a harmonic mean of 14.9.", "The mean plasma frequency is 3.00 eV for the majority spin and 2.24 eV for the minority spin, which add in squares. In these sums the two spins have 0.29 and 0.22 states per eV and atom, with root-mean-square velocities of 4.13 and 3.56 × 10⁵ m/s. With one relaxation time, the current's spin polarisation is 29%, in favour of the majority spin.", "The remaining notes are on the crystal's structure and ground state.", "The magnetic order is undecided, since the lowest states are too close to rank with confidence."]}, "run_times": {"this_property": ["r²SCAN single point with band energies, 8 runs (20 atoms, 324 k-points, spin-polarised): from 35 s (bands at 44 k-points) to 1.8 min (bands at 320 k-points) on 16 vCPUs (AMD EPYC), summing to 8.7 min.", "BoltzTraP2, band interpolation and Boltzmann transport, 4 runs (20 atoms, 23 bands): from 6 s (44 irreducible k-points) to 11 s (507 irreducible k-points) on 4 vCPUs (AMD EPYC), summing to 30 s.", "Together these used 2.4 vCPU-hours."]}}